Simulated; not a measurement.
{"defect": "interstitial H", "place": "7.0 Å into the Ge from interface 1, the upper (001) face of Ge under HfO₂", "stack": "HfO₂ on Ge(001)", "series": ["interstitial H in a stack of HfO₂ on Ge(001), by its depth at interface 2, the lower (001) face of Ge under HfO₂"], "model": "The clean cell has 215 atoms and is 11.4 × 11.4 Å in the plane. It repeats 15 Å of Ge and 13 Å of amorphous HfO₂, with no vacuum. The cell is a periodic stack of 15 Å of Ge(001), at its own r²SCAN lattice in the plane, and 13 Å of amorphous HfO₂, of about 10.0 g/cm³. The channel's two faces have 24 Ge–O and 4 Ge–H bonds, and 2 Ge–Ge between their own atoms. The film has just enough oxygen to close every shell. The learned potentials NEP89 and PET-MAD melted the film and cooled it over about 160 ps, with restraints that kept the faces' chosen bonds, the layers and a small dipole, and kept it from crystallising. It was chosen from several such quenches for a clean gap and a weak field in the channel, in r²SCAN. r²SCAN made and undid 12 defects in it, to let it settle, and relaxed its atoms and its period. A real interface has many local structures, and this is only one model.", "method": "Plane-wave PAW DFT in our DFT code, with waves that fade out about a cutoff of 510 eV and end at 561, the one k-point (¼, ¼, ¼) and 0.01 eV of Gaussian smearing. The meta-GGA r²SCAN and the screened hybrid HSE06 each relaxed all the atoms, at a fixed lattice. The learned potential PET-MAD, which knows no charge, relaxed 64 starts near this site and proposed 29 forms. Rough neutral single points, and then the relaxed states' orbitals, suggested which charges could be stable with the Fermi level between about -0.3 and 1.1 eV on HSE06's scale below. No charge past ±4 was tried, nor past ±2 in a cell that differs from the clean one only by an O atom or an added H. r²SCAN relaxed the likeliest forms, and some that were built by rule, with the charge +1, 0 or −1. In each charge that it held, it also relaxed any new form among the lowest two that another learned potential found from those forms and 32 or more distortions. That search had two rounds, whose starts and forms are counted together, repeats included. The second had more and other distortions, and handed up to twice as many forms to r²SCAN. HSE06 relaxed the lowest of them and further starts, with the charge +1, 0 or −1. Each charge's lowest state was then solved again, in every functional, with a free spin and a search for lower electronic states. A charge counts only if it stays at the defect. Its periodic images are removed by this study's own solution of Komsa and Pasquarello's model, with a Gaussian charge and a fitted dipole between layers of calculated permittivity, lined up at the far atoms. As a check, HSE06 relaxed each state again in a cell of twice the area, without that search. A layer's band edges are calculated apart, in the same functional on a k-mesh, and lined up by the potential at its inner atoms. They are the bulk material's, and lack a thin layer's confinement, though a monolayer's are those of the lone sheet. A crystal's have r²SCAN's shift from spin–orbit coupling, which nothing else has, and a glass's lie in the tails of its bands. No energy has vibrations or temperature.", "known_errors": "Against 10 measured levels of dangling bonds at Si and SiC under SiO₂, HSE06 was 0.58 eV off on average (28% of the gap). That failed our check, as it did no better between like cases than predicting no change. On Si its +1/0 levels were on average 0.31 eV too low (28%), and its 0/−1 levels 0.13 eV too high (12%). On SiC those of a C adatom over a second-layer C, which may not be the measured centre, were 2.01 eV too high (62%). Against 46 measured levels of main-group defects in bulk crystals, placed in the middle of such stacks' channels, HSE06 gave a value for 43, and was 0.13 eV off on average (7% of the gap). That missed our marks, but beat predicting no change between like cases. Against 24 measured levels of transition metals placed likewise, HSE06 was 0.18 eV off on average (13% of the gap). That passed our check. Against 9 measured levels in insulators, which are less surely assigned, HSE06 gave a value for 7, and was 0.54 eV off on average (8% of the insulator's calculated gap), mostly too low. That missed our marks, but beat predicting no change between like cases. Against 36 measured valence offsets at insulators, HSE06 was 0.73 eV off on average (36% of their size), mostly too low. That missed our marks, but beat predicting no change between like cases. HSE06's isotropic hyperfine couplings were a median of 22% from 9 measured ones. That missed our marks, but beat predicting no change between like cases. This stack's HSE06 barrier for holes from Ge into amorphous HfO₂, as a mean over its interfaces, is 0.86 eV (32%) under the median of 6 laboratories' measurements, which span 0.6 eV. This stack's HSE06 barrier for electrons from Ge into amorphous HfO₂, as a mean over its interfaces, is 1.05 eV (53%) over the median of 3 laboratories' measurements. A 4×4 k-mesh moved r²SCAN's formation energies of seven defects by up to 0.03 eV (about 1%) in a stack on Si that is 12 Å wide, and a Si vacancy's by 0.18 eV (about 5%) in one of 11 Å. The search for forms had one round unless the method says two, and it can miss a lower one, above all in a glass. After one round, a harder search put some charge over 0.1 eV lower in r²SCAN in 18 of 70 random defects, by 0.55 eV on average (19% of those formation energies) and up to 1.3. After two, a third round did so in 8 of 50 others, by 0.47 eV on average (23% of those formation energies) and up to 1.0. A state with fewer than two unpaired electrons had our DFT code's light search for lower electronic states, and its standard one lowered none of 180 such states. In 139 defects, VASP's r²SCAN levels on the same structures differed by 0.02 eV on average (0.8% of the first layer's HSE06 gap).", "conventions": "Edges, levels and orbitals count from each functional's own valence edge of Ge, where that layer comes nearest to the defect. A formation energy has the Fermi level there, and exchanges atoms with H₂ molecules. Atoms keep their numbers in the clean stack. The near atoms' places count from the defect's centre, with z across the layers. Each is at its periodic image nearest that, so a bond may cross the cell's edge. An IAO charge is an atom's charge in our DFT code's intrinsic atomic orbitals. A distortion includes any shift of whole layers against each other, which so small a cell can exaggerate.", "band_edges_eV": {"HSE06": {"Ge": {"valence": 0.0, "conduction": 0.67}, "amorphous HfO₂": {"valence": -1.8, "conduction": 3.75}}, "HISS": {"Ge": {"valence": 0.0, "conduction": 0.93}, "amorphous HfO₂": {"valence": -2.12, "conduction": 4.24}}, "TASK": {"Ge": {"valence": 0.0, "conduction": 0.73}, "amorphous HfO₂": {"valence": -1.37, "conduction": 3.94}}, "r²SCAN": {"Ge": {"valence": 0.0}, "amorphous HfO₂": {"valence": -1.27, "conduction": 3.18}}, "G₀W₀ from HSE06, in the bulk crystal, on HSE06's scale, with no like correction to the defect's levels": {"known_error": "G₀W₀'s edges aren't shown to be better than the hybrids'.", "Ge": {"valence": -0.51}}}, "lowest held charges as the Fermi level rises through the gap of Ge": {"HSE06": ["+1", "−1"], "HISS": ["+1", "−1"], "TASK": ["+1", "−1"], "r²SCAN": ["+1", "−1"]}, "charge_transition_levels": [{"charges": "+1/0", "against Ge": {"in the gap": ["HSE06", "HISS", "TASK"], "over the conduction edge": ["r²SCAN"]}, "in_HSE06": {"both_charges_can_be_the_lowest": false, "mass_weighted_distortion_angstrom_root_u": 2.1, "from the edges of amorphous HfO₂, eV": {"over_valence": 2.3, "under_conduction": 3.25}, "at the fixed atoms of charge +1": {"vertical_level_eV": 0.6, "relaxation_energy_eV": 0.1}, "at the fixed atoms of charge 0": {"vertical_level_eV": 0.41, "relaxation_energy_eV": 0.09}, "eV in a cell of twice the area": 0.64}}, {"charges": "+1/−1", "eV": {"HISS": 0.58, "TASK": 0.35}, "against Ge": {"in the gap": ["HSE06", "HISS", "TASK", "r²SCAN"]}, "in_HSE06": {"both_charges_can_be_the_lowest": true, "mass_weighted_distortion_angstrom_root_u": 8.9, "note": "The two charges differ in their bonds, so the distortion and any relaxation energy include that rebonding, which may have a barrier.", "from the edges of amorphous HfO₂, eV": {"over_valence": 2.13, "under_conduction": 3.42}, "eV in a cell of twice the area": 0.34}}, {"charges": "0/−1", "against Ge": {"in the gap": ["HSE06", "HISS", "TASK", "r²SCAN"]}, "in_HSE06": {"both_charges_can_be_the_lowest": false, "mass_weighted_distortion_angstrom_root_u": 9.0, "note": "The two charges differ in their bonds, so the distortion and any relaxation energy include that rebonding, which may have a barrier.", "from the edges of amorphous HfO₂, eV": {"over_valence": 1.97, "under_conduction": 3.59}, "at the fixed atoms of charge −1": {"vertical_level_eV": -0.19, "relaxation_energy_eV": 0.36}, "eV in a cell of twice the area": 0.05}}], "U = E(q+1) + E(q−1) − 2E(q), in eV, by q": {"0": {"r²SCAN": -0.2}}, "charge_states": [{"charge": "+1", "formation_energy_eV": {"HSE06": 1.28, "HISS": 1.13, "r²SCAN": 1.39}, "in_HSE06": {"net_spin_moment_mu_B": 0, "atoms": [{"atom": "H216", "bonds_angstrom": {"Ge44": 1.655, "Ge55": 1.664}, "bond_angles_degrees": [168.3], "iao_charge": -0.1}, {"atom": "Ge44", "bonds_angstrom": {"H216": 1.655, "Ge52": 2.441, "Ge36": 2.446, "Ge39": 2.459}, "bond_angles_degrees": [96.0, 100.3, 104.7, 116.0, 116.7, 117.9], "iao_charge": 0.18, "iao_charge_in_the_clean_stack": 0.0}, {"atom": "Ge55", "bonds_angstrom": {"H216": 1.664, "Ge63": 2.432, "Ge45": 2.448, "Ge58": 2.451}, "bond_angles_degrees": [96.7, 101.8, 104.4, 115.0, 115.9, 118.5], "iao_charge": 0.18, "iao_charge_in_the_clean_stack": 0.0}], "new_bonds_angstrom": {"Ge44–H216": 1.65, "Ge55–H216": 1.66}, "broken_bonds_angstrom": {"Ge44–Ge55": 3.3}, "largest_move_of_a_host_atom_angstrom": {"within 5 Å": 0.43, "beyond": 0.07}, "localised_orbitals": [{"eV": 0.57, "spin": "both", "filling": 0.0, "largest_shares": {"Ge44": 0.16, "Ge55": 0.14, "H216": 0.1, "Ge43": 0.03}}], "included_correction_for_periodic_images_eV": 0.07, "near_atoms_angstrom": {"H216": [0.01, -0.07, -0.06], "Ge44": [-0.95, 1.0, -0.88], "Ge55": [0.96, -0.91, 1.01], "Ge36": [-2.21, -0.68, -2.13], "Ge45": [2.25, -2.15, -0.66], "Ge39": [0.76, 2.29, -2.1], "Ge52": [-2.18, 2.19, 0.86], "Ge63": [2.2, 0.8, 2.2], "Ge58": [-0.73, -2.12, 2.33], "Ge26": [-0.68, -2.1, -3.39], "Ge41": [-3.52, -2.05, -0.58], "Ge50": [-2.08, -3.5, 0.79], "Ge31": [2.19, 0.82, -3.43], "Ge37": [0.76, -3.55, -2.04], "Ge40": [3.6, -0.6, -2.02], "Ge71": [0.7, 2.12, 3.6], "Ge60": [-0.68, 3.58, 2.21]}}, "change of HSE06's formation energy in a cell of twice the area, eV": 0.0, "higher_forms_without_the_electronic_search": {"r²SCAN": [{"eV_higher": 0.05, "net_spin_moment_mu_B": 0, "new_bonds_angstrom": {"Ge26–H216": 1.65, "Ge37–H216": 1.65}, "broken_bonds_angstrom": {"Ge26–Ge37": 3.29}}]}}, {"charge": "0", "formation_energy_eV": {"HSE06": 1.78, "HISS": 1.83, "r²SCAN": 1.65}, "in_HSE06": {"net_spin_moment_mu_B": 1, "atoms": [{"atom": "H216", "bonds_angstrom": {"Ge55": 1.656, "Ge44": 1.709}, "bond_angles_degrees": [175.1], "iao_charge": -0.07}, {"atom": "Ge44", "bonds_angstrom": {"H216": 1.709, "Ge52": 2.408, "Ge36": 2.422, "Ge39": 2.435}, "bond_angles_degrees": [97.4, 99.6, 101.5, 116.7, 117.2, 118.1], "iao_charge": 0.01, "iao_charge_in_the_clean_stack": 0.0}, {"atom": "Ge55", "bonds_angstrom": {"H216": 1.656, "Ge45": 2.417, "Ge63": 2.422, "Ge58": 2.437}, "bond_angles_degrees": [101.3, 102.6, 102.6, 114.3, 114.5, 118.3], "iao_charge": 0.04, "iao_charge_in_the_clean_stack": 0.0}], "new_bonds_angstrom": {"Ge44–H216": 1.71, "Ge55–H216": 1.66}, "broken_bonds_angstrom": {"Ge44–Ge55": 3.36}, "largest_move_of_a_host_atom_angstrom": {"within 5 Å": 0.48, "beyond": 0.1}, "hirshfeld_spins": {"Ge44": 0.25, "Ge55": 0.2}, "hyperfine_couplings_MHz": [{"atom": "Ge55", "isotope": "Ge-73", "isotropic": -101.7, "principal_values": [-126.5, -89.3, -89.1]}, {"atom": "Ge44", "isotope": "Ge-73", "isotropic": -77.8, "principal_values": [-108.7, -62.4, -62.4]}, {"atom": "H216", "isotope": "H-1", "isotropic": -62.2, "principal_values": [-79.5, -79.4, -27.7]}, {"atom": "Ge49", "isotope": "Ge-73", "isotropic": -44.8, "principal_values": [-46.7, -44.2, -43.7]}], "localised_orbitals": [{"spin": "up", "filling": 1.0, "share_on_the_near_atoms": 0.59, "largest_shares": {"Ge44": 0.19, "Ge55": 0.14, "H216": 0.11, "Ge43": 0.03}}], "included_correction_for_periodic_images_eV": 0.0, "near_atoms_angstrom": {"H216": [0.0, 0.0, 0.0], "Ge55": [0.96, -0.92, 0.99], "Ge44": [-0.99, 1.05, -0.91], "Ge36": [-2.21, -0.65, -2.13], "Ge45": [2.25, -2.16, -0.64], "Ge39": [0.72, 2.3, -2.1], "Ge63": [2.22, 0.75, 2.21], "Ge52": [-2.19, 2.21, 0.83], "Ge58": [-0.67, -2.13, 2.33], "Ge26": [-0.69, -2.08, -3.37], "Ge41": [-3.51, -2.04, -0.58], "Ge31": [2.17, 0.83, -3.41], "Ge50": [-2.06, -3.49, 0.8], "Ge37": [0.77, -3.54, -2.04], "Ge40": [3.59, -0.6, -2.01], "Ge71": [2.1, 3.58], "Ge60": [-0.68, 3.56, 2.19]}}, "change of HSE06's formation energy in a cell of twice the area, eV": 0.14, "higher_forms_without_the_electronic_search": {"HSE06": [{"eV_higher": 0.18, "net_spin_moment_mu_B": 1, "new_bonds_angstrom": {"Ge44–H216": 1.62}, "broken_bonds_angstrom": {"Ge44–Ge52": 2.9}}], "r²SCAN": [{"eV_higher": 0.1, "net_spin_moment_mu_B": 1, "new_bonds_angstrom": {"Ge31–H216": 1.66, "Ge39–H216": 1.69}, "broken_bonds_angstrom": {"Ge31–Ge39": 3.34}}, {"net_spin_moment_mu_B": 1, "new_bonds_angstrom": {"Ge39–H216": 1.68, "Ge44–H216": 1.7}, "broken_bonds_angstrom": {"Ge39–Ge44": 3.38}}, {"net_spin_moment_mu_B": 1, "new_bonds_angstrom": {"Ge55–H216": 1.65}}, {"eV_higher": 0.25, "net_spin_moment_mu_B": 1, "new_bonds_angstrom": {"Ge36–H216": 1.8, "Ge44–H216": 1.62}, "broken_bonds_angstrom": {"Ge36–Ge44": 3.42}}, {"eV_higher": 0.3, "net_spin_moment_mu_B": 1, "new_bonds_angstrom": {"Ge26–H216": 1.67}}]}}, {"charge": "−1", "formation_energy_eV": {"HSE06": 1.94, "HISS": 2.28, "r²SCAN": 1.72}, "in_HSE06": {"net_spin_moment_mu_B": 0, "atoms": [{"atom": "H216", "bonds_angstrom": {"Ge55": 1.66}, "iao_charge": -0.18}], "new_bonds_angstrom": {"Ge55–H216": 1.66}, "largest_move_of_a_host_atom_angstrom": {"within 5 Å": 0.54, "beyond": 0.09}, "included_correction_for_periodic_images_eV": 0.06, "near_atoms_angstrom": {"Ge55": [0.4, -0.99], "Ge44": [-0.76, 0.84, -0.67], "H216": [-1.96, -0.51], "Ge63": [1.99, 0.59, 2.0], "Ge36": [-2.15, -0.64, -2.05], "Ge39": [0.74, 2.25, -2.03], "Ge52": [-2.14, 2.18, 0.84], "Ge45": [2.25, -2.12, -0.67], "Ge58": [-0.73, -2.08, 2.33], "Ge26": [-0.68, -2.09, -3.35], "Ge41": [-3.5, -2.04, -0.57], "Ge31": [2.19, 0.82, -3.39], "Ge50": [-2.09, -3.5, 0.83], "Ge71": [0.74, 2.08, 3.53], "Ge37": [0.79, -3.55, -2.04], "Ge40": [3.64, -0.6, -2.02], "Ge60": [-0.69, 3.57, 2.22]}}, "change of HSE06's formation energy in a cell of twice the area, eV": 0.03, "higher_forms_without_the_electronic_search": {"HSE06": [{"eV_higher": 0.03, "net_spin_moment_mu_B": 0, "new_bonds_angstrom": {"Ge39–H216": 1.66}, "broken_bonds_angstrom": {"Ge28–Ge39": 2.84}}], "r²SCAN": [{"eV_higher": 0.04, "net_spin_moment_mu_B": 0, "new_bonds_angstrom": {"Ge39–H216": 1.65}, "broken_bonds_angstrom": {"Ge28–Ge39": 2.83}}, {"eV_higher": 0.08, "net_spin_moment_mu_B": 0, "new_bonds_angstrom": {"Ge36–H216": 1.65}}, {"eV_higher": 0.14, "net_spin_moment_mu_B": 0, "new_bonds_angstrom": {"Ge26–H216": 1.67}}, {"eV_higher": 0.69, "net_spin_moment_mu_B": 0, "new_bonds_angstrom": {"Ge44–H216": 1.54}, "broken_bonds_angstrom": {"Ge39–Ge44": 3.94}}]}}], "agreement_of_the_functionals": {"formation_energies_of_one_sign": "3 of 3"}, "run_times": ["r²SCAN relaxation in our DFT code, 28 runs (215 to 216 atoms): 154 to 1,634 s each on 16 vCPUs (AMD EPYC, AMD EPYC 9755, Intel Xeon, Intel Xeon 6975P-C).", "search of the defect's forms with the learned potential PET-MAD, 2 runs (216 atoms): 205 to 275 s each on 16 vCPUs (AMD EPYC).", "r²SCAN single point with a search for lower states in our DFT code, 4 runs (215 to 216 atoms): 184 to 824 s each on 32 vCPUs (AMD EPYC, Intel Xeon).", "r²SCAN rough single points on the proposed forms in our DFT code, 8 runs (216 atoms): 124 to 1,387 s each on 16 vCPUs (AMD EPYC, AMD EPYC 9755, Intel Xeon).", "relaxations with a learned potential, and not DFT, 6 runs (216 atoms): 5 to 28 s each on one shared H100.", "HSE06 relaxation in our DFT code (215 atoms): 27 s on one H200.", "HSE06 single point with a search for lower states in our DFT code (215 atoms): 64 s on one H200.", "HSE06 relaxation in our DFT code, 6 runs (216 atoms): 488 to 1,758 s each on 32 vCPUs (AMD EPYC, Intel Xeon).", "HSE06 single point with a search for lower states in our DFT code, 6 runs (216 atoms): 62 to 83 s each on one H100.", "HISS single point with a search for lower states in our DFT code, 3 runs (216 atoms): 75 to 87 s each on one H100.", "HISS single point with a search for lower states in our DFT code (215 atoms): 97 s on one H200.", "TASK single point with a search for lower states in our DFT code, 3 runs (216 atoms): 19 s each on one H100.", "TASK single point with a search for lower states in our DFT code (215 atoms): 187 s on 32 vCPUs (AMD EPYC).", "HSE06 relaxation in our DFT code, 4 runs (430 to 431 atoms): 64 to 161 s each on one H100."]}